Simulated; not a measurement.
{"formula": "BaAu11", "space_group": "I4_1/amd", "property": "Mössbauer parameters", "of": {"nucleus": "197Au"}, "method": {"name": "r²SCAN", "program": "dft", "known_error": "Those of linear gold(I) were 11 to 38% too small, and those of square-planar gold(III) up to 1.9 mm/s off, most of all where the measured one is near zero."}, "notes": ["Spin–orbit coupling is left out, which can move the gradients at and beside Au. In our tests it moved some heavy elements' by next to nothing, and Bi's in Bi₂Se₃ by over half."], "values": {"sites": {"Au1": {"isomer_shift_mm_per_s": null, "quadrupole_splitting_mm_per_s": 1.52, "Vzz_1e21_V_per_m2": 14.3, "asymmetry": 0, "Vzz_axis": "along c"}, "Au2": {"isomer_shift_mm_per_s": null, "quadrupole_splitting_mm_per_s": 1.33, "Vzz_1e21_V_per_m2": 11.9, "asymmetry": 0.61, "Vzz_axis": "at 78° to its shortest bond (to Au)"}, "Au3": {"isomer_shift_mm_per_s": null, "quadrupole_splitting_mm_per_s": -1.21, "Vzz_1e21_V_per_m2": -10.7, "asymmetry": 0.63, "Vzz_axis": "at 34° to its shortest bond (to Au)"}}}, "structure": {"origin_choice": 2, "cell": {"a": 11.399, "c": 7.457}, "sites": [["Ba", "4a", 0, 0.75, 0.125], ["Au", "4b", 0, 0.25, 0.375], ["Au", "8d", 0, 0, 0.5], ["Au", "32i", 0.1203, 0.0409, 0.1792]], "relaxed_in": "r²SCAN", "starting_structure": "a calculated one from the Alexandria database"}, "ground_state": {"method": "r²SCAN", "program": "dft", "energy_above_hull_meV_per_atom": 15, "magnetic_order": "none"}, "notes_on_the_results": {"notes": ["The parameters are for atoms at rest. Velocities are for the γ ray of 77.3 keV. The splitting has the sign of eQVzz, for the ground level's tabulated quadrupole moment Q of +547 mb (Stone, IAEA, INDC(NDS)-0833, 2021). A site's number counts its element's sites in the structure's order.", "At Au1 the isomer shift comes out as −0.73 mm/s.", "At Au2 the isomer shift comes out as +0.47 mm/s.", "At Au3 the isomer shift comes out as +0.64 mm/s.", "By Löwdin's projections in the DFT code, Au1's d orbitals hold 9.79 electrons, and dxy + dx²−y² − (dxz + dyz)/2 − dz² is 0.00, with z along the axis of Vzz; Au2's d orbitals hold 9.77 electrons, and dxy + dx²−y² − (dxz + dyz)/2 − dz² is −0.01, with z along the axis of Vzz; Au3's d orbitals hold 9.76 electrons, and dxy + dx²−y² − (dxz + dyz)/2 − dz² is +0.02, with z along the axis of Vzz. These counts move charge from anions to cations, so they compare only between sites with like neighbours, and to about 0.03 electron. A positive imbalance makes Vzz more positive, but uneven p orbitals, which aren't counted, often outweigh it.", "The isomer shift is against a source in Pt, from the density at the nucleus by a straight line that is fitted to the measured shifts of 12 sites. It misses those by nearly a fifth of their range, so the shift isn't given as a value."]}, "run_times": {"this_property": ["r²SCAN single point with electric field gradients (24 atoms, 384 k-points): 4.3 min on 4 vCPUs (Intel Xeon).", "r²SCAN single point with electric field gradients on a coarser k-mesh as a check (24 atoms, 180 k-points): 2.1 min on 4 vCPUs (Intel Xeon).", "r²SCAN single point (24 atoms, 180 k-points): 56 s on 16 vCPUs (Intel Xeon).", "Together these used 41 vCPU-minutes."]}}